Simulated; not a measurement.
{"formula": "CaPdAsO6", "space_group": "P312", "property": "magnetocrystalline anisotropy and orbital moments", "method": {"name": "r²SCAN with spin–orbit coupling, by second variation with a local stand-in for r²SCAN's exchange–correlation kernel in the spins' response", "program": "dft", "known_error": "On 20 ferromagnetic metals in our tests, given their measured structures and orders, it had the measured easy direction for 15 and the anisotropy constant within a factor of two for 10, but another order can reverse its sign."}, "notes": ["These values belong to the calculated collinear order, which may well not be the real one, and another order would have others.", "The finest k-mesh has 4,096 points, with 71 empty bands and a smearing of 0.1 eV.", "The remaining notes are on the crystal's structure and ground state.", "Without a U, r²SCAN can turn an insulating oxide or halide with moments into a metal.", "r²SCAN can give a metal moments that are too large, or that the real one lacks, and can choose the wrong order."], "caution": "The crystal's structure or ground state is in some doubt; see the notes after the results.", "structure": {"cell": {"a": 5.007, "c": 5.028}, "sites": [["Ca", "1a", 0, 0, 0], ["Pd", "1d", "1/3", "2/3", 0.5], ["As", "1f", "2/3", "1/3", 0.5], ["O", "6l", 0.3777, 0.0207, 0.7065]], "relaxed_in": "r²SCAN", "starting_structure": "a calculated one from the Alexandria database"}, "values": {"anisotropy_constant_MJ_per_m3": null}, "ground_state": {"method": "r²SCAN", "program": "dft", "energy_above_hull_meV_per_atom": 93, "magnetic_order": "ferromagnetic"}, "notes_on_the_results": {"notes": ["None of the figures below is given as a value, since it is an oxide or a halide that comes out as a metal, which is often false and then spoils the anisotropy.", "Spin–orbit coupling is added to the collinear state by second variation. In r²SCAN the spin moments within atomic spheres are Pd 0.20, O 0.12 μB. The net spin moment gives μ₀M = 0.11 T.", "The spins come out lying in the plane at right angles to c. Along c they cost 0.352 meV per magnetic atom more, so K = −0.52 MJ/m³, to within about 0.05 from the k-points and their smearing.", "Orbital moments within atomic spheres, in second variation, with the spins along c and then along [1 −1 0], and positive where parallel to the atom's spin: Pd 0.026 and 0.024; O 0.000 and 0.003 μB.", "The remaining notes are on the crystal's structure and ground state.", "The Pd ions lie on a symmetry axis and, by a rough count from the net moment, may have their d level partly filled. Uniform strains that split it led to no clearly lower state, but no run started from a Jahn–Teller distortion that alternates from ion to ion. So r²SCAN could have missed a gap that needs such a distortion, or an order of the orbitals or charges."]}, "run_times": {"this_property": ["r²SCAN single point with force-theorem magnetic anisotropy, 2 runs (9 atoms, 8×8×8 k-mesh, spin-polarised): 30 s and 96 s (16×16×16 k-mesh for the non-self-consistent bands) on 16 vCPUs (AMD EPYC).", "pymatgen, Ewald sums of magnetic dipoles: 1 s on 4 vCPUs (AMD EPYC).", "Together these used 34 vCPU-minutes."]}}